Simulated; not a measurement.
{"material": "amorphous SiO₂/largely crystalline HfO₂ with an oxide layer of 50% Dy and 50% Sm", "family": "dipole layers between amorphous silica and largely crystalline hafnia", "design": {"dopant": "Dy", "codopant": "Sm", "share": 50}, "added_cations_1e14_per_cm2": {"Dy": 3.63, "Sm": 3.63}, "method": "Learned potentials made this structure. NEP89 quenched the two films, and PET-MAD relaxed them, and then, with every mass set to 25 u, melted the middle of the stack at 5000 K, held it at 3200 K for 4.5 ps, cooled it to 1400 K in 9 ps and then to 100 K, and relaxed it. r²SCAN in our DFT code at 500 eV (PAW, Γ point, dipole correction) then relaxed it for up to 12 steps, towards 0.12 eV/Å. Atoms tagged 0 stayed where the potentials put them, and those tagged 2 moved as one body. The undoped stacks' and crystalline oxides' values were calculated beforehand in our DFT code, with the same PAW files. A threshold shift is the vacuum step of a blank, which is the same stack with a layer of HfO₂, less this stack's. The learned potential is poor for open 4f shells, so it melted Y in place of Dy, and only the DFT relaxation tells the two apart. There Dy is trivalent, with its 4f electrons held in the core, so their levels are left out of the gap. The learned potential is poor for open 4f shells, so it melted Y in place of Sm, and only the DFT relaxation tells the two apart. There Sm is trivalent, with its 4f electrons held in the core, so their levels are left out of the gap.", "check_against_measurements": "This method missed its check: for six elements, differences between mean shifts were 0.32 V off, where 0.25 was allowed and predicting no change gives 0.44. That supports a large change's direction, and not its size. The other quantities are unchecked. Measured with Dy alone, in other stacks: about −0.25 V from a 1 nm cap, of which an unknown share reached the interface (Van Elshocht et al., Journal of Vacuum Science and Technology B 27, 209, 2009). No measured shift was compared for Sm.", "limits": "There is no silicon channel, gate metal or fixed charge, and the layer was put at the interface by hand. The potentials have no explicit long-range electrostatics. PET-MAD's energies favour large dipoles more than r²SCAN's do, so it probably exaggerates differences between layers. The slab's free faces can set its gap. The melt's height is fixed by an assumed volume for each oxide, which the added thickness mostly repeats.", "note": "This is one small glass. Its step scatters from glass to glass by 0.6 to 1.2 V, depending on the layer, so only the mean of many is a prediction. A state's shares are as our DFT code divides it among the atoms, and another division would give other shares.", "caution": "Some of these results are doubtful; see the notes after them.", "zero_of_the_shifts": "The blank only adds HfO₂ to HfO₂, which should shift nothing, yet its vacuum step lies 0.26 ± 0.05 V from that of the stack with no layer, for an unknown cause. So the zero of these shifts is unsure by about that much, and those from the blank were mostly more negative than the measured ones.", "threshold_shift_of_all_cells_V": {"mean": -0.524, "standard_error": 0.077, "cells": 128, "mean_from_the_stack_with_no_layer": -0.259}, "r2SCAN": {"vacuum_step_hafnia_less_silica_eV": 0.17, "slab_gap_eV": 3.856, "highest_filled_state_shares": {"O": 0.96, "Si": 0.0, "Hf": 0.04, "Sm": 0.0, "Dy": 0.0}, "lowest_empty_state_shares": {"O": 0.66, "Si": 0.25, "Hf": 0.02, "Sm": 0.04, "Dy": 0.02}, "threshold_shift_V": -1.96, "largest_force_left_eV_per_angstrom": 0.058, "dopants": {"Dy": {"effective_coordination_number": 5.61, "oxygen_bond_angstrom": 2.261, "share_of_its_oxygens_on_Si": 0.44, "share_of_its_oxygens_on_Hf": 0.72}, "Sm": {"effective_coordination_number": 5.92, "oxygen_bond_angstrom": 2.33, "share_of_its_oxygens_on_Si": 0.38, "share_of_its_oxygens_on_Hf": 0.76}}, "Si_O_Si_bridges": 42, "oxygens_on_one_Si": 12, "O_O_bonds": 0}, "structure_from_the_learned_potentials": {"cell_angstrom": [10.5, 10.5, 29.0], "elements": "O O Si O Si O Si O O O O Si O Si O O Si O O O O O O Si O O O O Si O O O Si Si Si O O Si O O Si O Si O O Si Si O O Si O Si Si O Si Si O O O O O O O O O O O Si O O Si Si Hf O O Hf O Hf Hf O O O O O O Hf O Hf O O O O O Hf Hf O Hf Hf O O Hf Hf O O Hf Hf Hf O O Hf O Hf O O O O O O Hf Hf O O O Hf O Hf O O O O O O O O O O O O Hf O O O Hf Hf O O Sm O O O Sm O Dy O O Dy O O Sm Dy Sm O O Dy", "tags": "11100011000100101010111111001111011110100100110001010000101110011011010122222211221222221121222212211121121121211122221212121121112111112112112111111111111111111111", "positions_angstrom": [[6.772, 3.671, 10.699], [2.378, 2.452, 13.28], [4.9, 7.108, 14.888], [10.055, 2.446, 8.912], [4.059, 4.326, 5.962], [10.076, 6.903, 7.753], [1.556, 9.143, 11.787], [8.958, 2.79, 11.433], [9.13, 8.247, 5.875], [6.52, 6.773, 7.716], [8.006, 0.011, 5.807], [4.466, 9.208, 10.645], [5.602, 4.932, 5.896], [1.937, 6.441, 5.654], [1.097, 7.153, 9.699], [5.473, 0.71, 6.544], [7.968, 6.985, 15.417], [7.048, 4.171, 7.948], [8.016, 9.46, 12.084], [9.766, 10.467, 7.66], [8.993, 0.243, 10.051], [5.407, 8.205, 9.718], [4.262, 0.191, 9.959], [4.031, 1.563, 9.172], [5.004, 4.819, 9.456], [4.662, 6.156, 16.21], [3.003, 5.303, 5.116], [2.064, 6.485, 7.279], [10.171, 3.166, 10.402], [7.57, 2.527, 16.144], [2.57, 5.195, 10.04], [6.675, 0.288, 14.015], [3.913, 1.186, 6.388], [8.943, 9.261, 10.735], [6.151, 3.695, 9.213], [5.322, 9.495, 12.018], [1.514, 8.528, 13.262], [9.46, 9.825, 6.17], [7.149, 2.898, 13.381], [7.665, 1.368, 8.001], [1.809, 9.397, 5.911], [8.129, 8.135, 9.774], [6.841, 5.403, 6.893], [6.835, 9.361, 7.92], [10.493, 8.923, 11.155], [1.142, 5.769, 10.562], [6.793, 7.977, 8.775], [0.389, 10.054, 5.386], [3.007, 0.001, 5.679], [6.654, 10.317, 12.439], [3.948, 2.685, 5.67], [3.511, 4.348, 9.067], [1.074, 7.456, 8.114], [0.328, 6.162, 5.349], [9.141, 1.09, 8.676], [9.542, 6.713, 6.227], [4.212, 6.437, 13.617], [3.537, 4.511, 7.442], [1.827, 0.245, 11.755], [6.755, 1.175, 11.524], [1.311, 5.826, 12.17], [3.166, 1.264, 7.834], [1.465, 8.93, 7.474], [0.13, 1.267, 13.494], [2.96, 8.644, 10.985], [2.218, 7.992, 5.149], [10.414, 4.758, 10.16], [7.37, 2.657, 11.793], [8.254, 5.712, 6.114], [3.235, 2.864, 9.749], [6.946, 0.243, 7.05], [1.3, 1.605, 12.412], [9.925, 8.871, 23.447], [2.921, 2.374, 21.878], [8.17, 4.778, 23.874], [8.173, 0.964, 22.358], [9.919, 2.376, 21.875], [4.672, 0.964, 22.362], [3.578, 4.36, 16.312], [6.632, 5.826, 18.331], [2.921, 7.622, 21.862], [1.173, 10.016, 23.879], [1.095, 0.294, 16.292], [8.176, 10.02, 23.88], [9.923, 5.094, 22.059], [6.423, 8.872, 23.451], [6.421, 10.348, 22.069], [1.174, 6.209, 22.342], [5.177, 3.228, 16.92], [8.188, 0.573, 20.119], [4.669, 10.019, 23.884], [5.602, 8.82, 18.303], [9.928, 7.622, 21.859], [2.923, 3.627, 23.46], [6.422, 3.63, 23.455], [8.171, 2.334, 23.831], [4.576, 1.661, 18.263], [9.921, 3.628, 23.457], [9.924, 10.348, 22.063], [7.746, 3.292, 18.672], [6.379, 9.927, 19.809], [5.747, 2.334, 15.198], [4.674, 2.332, 23.835], [4.475, 3.646, 14.497], [6.493, 4.468, 19.812], [1.173, 0.963, 22.357], [1.276, 6.681, 18.286], [2.744, 8.014, 18.33], [1.173, 7.573, 23.817], [9.827, 9.592, 20.065], [1.173, 4.772, 23.875], [8.907, 4.085, 16.762], [6.543, 7.504, 14.764], [4.701, 5.737, 20.241], [6.423, 5.095, 22.054], [8.176, 7.58, 23.813], [6.418, 2.374, 21.875], [2.924, 5.092, 22.061], [2.889, 4.343, 20.012], [8.173, 6.212, 22.34], [7.907, 5.42, 15.653], [4.674, 4.776, 23.876], [8.122, 5.695, 20.307], [2.922, 8.87, 23.45], [2.994, 0.468, 18.248], [8.392, 6.845, 18.724], [1.168, 2.329, 23.832], [4.899, 0.706, 20.169], [2.088, 4.815, 14.913], [4.409, 8.579, 15.403], [6.425, 7.625, 21.861], [4.67, 3.331, 19.471], [1.666, 2.97, 19.482], [10.066, 2.48, 17.549], [0.914, 0.393, 20.2], [9.874, 0.039, 18.286], [4.676, 7.579, 23.813], [4.813, 0.787, 16.103], [8.347, 1.412, 18.022], [2.923, 10.347, 22.066], [1.447, 5.899, 20.138], [2.887, 5.271, 18.069], [4.673, 6.211, 22.34], [1.19, 1.393, 18.428], [9.867, 3.446, 15.133], [10.294, 8.031, 18.761], [2.828, 9.452, 16.65], [9.845, 5.647, 17.754], [8.001, 8.553, 19.75], [2.555, 2.721, 16.944], [3.186, 4.608, 12.977], [6.448, 0.671, 18.117], [10.001, 9.154, 16.512], [8.005, 7.87, 16.844], [8.395, 0.142, 16.155], [0.864, 6.787, 14.251], [9.31, 7.534, 14.694], [5.465, 2.271, 8.852], [4.636, 6.902, 18.388], [1.258, 2.402, 15.247], [6.329, 9.624, 16.195], [1.203, 7.703, 16.262], [0.939, 2.598, 11.189], [8.713, 1.608, 14.426]]}, "structure_after_r2SCAN": {"cell_angstrom": [10.5, 10.5, 29.0], "elements": "O O Si O Si O Si O O O O Si O Si O O Si O O O O O O Si O O O O Si O O O Si Si Si O O Si O O Si O Si O O Si Si O O Si O Si Si O Si Si O O O O O O O O O O O Si O O Si Si Hf O O Hf O Hf Hf O O O O O O Hf O Hf O O O O O Hf Hf O Hf Hf O O Hf Hf O O Hf Hf Hf O O Hf O Hf O O O O O O Hf Hf O O O Hf O Hf O O O O O O O O O O O O Hf O O O Hf Hf O O Sm O O O Sm O Dy O O Dy O O Sm Dy Sm O O Dy", "tags": "11100011000100101010111111001111011110100100110001010000101110011011010122222211221222221121222212211121121121211122221212121121112111112112112111111111111111111111", "positions_angstrom": [[6.902, 3.727, 10.605], [2.649, 2.408, 13.042], [5.247, 7.186, 14.513], [10.055, 2.446, 8.912], [4.059, 4.326, 5.962], [10.076, 6.903, 7.753], [1.619, 9.186, 11.657], [9.048, 2.734, 11.423], [9.13, 8.247, 5.875], [6.52, 6.773, 7.716], [8.006, 0.011, 5.807], [4.513, 9.201, 10.613], [5.602, 4.932, 5.896], [1.937, 6.441, 5.654], [1.104, 7.175, 9.686], [5.473, 0.71, 6.544], [8.292, 7.101, 15.097], [7.048, 4.171, 7.948], [8.044, 9.479, 12.012], [9.766, 10.467, 7.66], [9.022, 0.242, 10.035], [5.437, 8.174, 9.714], [4.345, 0.164, 9.882], [4.054, 1.546, 9.162], [4.986, 4.802, 9.502], [5.017, 6.206, 15.813], [3.003, 5.303, 5.116], [2.064, 6.485, 7.279], [10.214, 3.189, 10.373], [7.86, 2.639, 15.911], [2.521, 5.166, 9.945], [6.819, 0.434, 13.854], [3.913, 1.186, 6.388], [8.982, 9.248, 10.69], [6.151, 3.707, 9.196], [5.365, 9.562, 11.967], [1.669, 8.653, 13.151], [9.46, 9.825, 6.17], [7.249, 2.989, 13.243], [7.665, 1.368, 8.001], [1.809, 9.397, 5.911], [8.161, 8.13, 9.731], [6.841, 5.403, 6.893], [6.835, 9.361, 7.92], [10.531, 8.927, 11.098], [1.122, 5.773, 10.506], [6.793, 7.977, 8.775], [0.389, 10.054, 5.386], [3.007, 0.001, 5.679], [6.716, 10.382, 12.328], [3.948, 2.685, 5.67], [3.511, 4.314, 9.053], [1.074, 7.456, 8.114], [0.328, 6.162, 5.349], [9.141, 1.09, 8.676], [9.542, 6.713, 6.227], [4.549, 6.523, 13.239], [3.537, 4.511, 7.442], [1.886, 0.282, 11.437], [6.787, 1.227, 11.38], [1.372, 5.855, 12.076], [3.166, 1.264, 7.834], [1.465, 8.93, 7.474], [0.382, 1.266, 13.341], [3.012, 8.628, 10.875], [2.218, 7.992, 5.149], [10.37, 4.79, 10.121], [7.439, 2.682, 11.687], [8.254, 5.712, 6.114], [3.273, 2.841, 9.769], [6.946, 0.243, 7.05], [1.498, 1.623, 12.23], [10.345, 9.082, 23.134], [3.342, 2.585, 21.565], [8.591, 4.989, 23.56], [8.594, 1.174, 22.045], [10.34, 2.587, 21.562], [5.093, 1.174, 22.048], [3.852, 4.46, 16.016], [7.099, 5.88, 17.99], [3.342, 7.832, 21.548], [1.594, 10.226, 23.566], [1.43, 0.446, 16.022], [8.597, 10.231, 23.566], [10.344, 5.305, 21.746], [6.844, 9.083, 23.138], [6.842, 10.559, 21.756], [1.595, 6.42, 22.028], [5.468, 3.379, 16.67], [8.596, 0.739, 19.835], [5.09, 10.23, 23.571], [5.941, 9.004, 18.073], [10.349, 7.833, 21.546], [3.344, 3.838, 23.146], [6.843, 3.841, 23.141], [8.591, 2.545, 23.517], [4.957, 1.782, 18.038], [10.342, 3.839, 23.144], [10.345, 10.559, 21.75], [8.157, 3.423, 18.405], [6.795, 10.077, 19.557], [6.001, 2.434, 14.992], [5.095, 2.543, 23.522], [4.703, 3.68, 14.224], [6.906, 4.609, 19.549], [1.594, 1.174, 22.044], [1.649, 6.816, 17.999], [3.09, 8.148, 18.058], [1.593, 7.784, 23.504], [10.232, 9.751, 19.776], [1.594, 4.983, 23.562], [9.179, 4.229, 16.502], [6.888, 7.581, 14.392], [5.138, 5.883, 19.94], [6.844, 5.306, 21.74], [8.596, 7.79, 23.499], [6.839, 2.585, 21.561], [3.345, 5.303, 21.748], [3.29, 4.486, 19.744], [8.594, 6.423, 22.026], [8.258, 5.534, 15.302], [5.095, 4.987, 23.562], [8.534, 5.87, 20.002], [3.343, 9.081, 23.136], [3.345, 0.652, 18.034], [8.796, 6.996, 18.417], [1.589, 2.54, 23.518], [5.303, 0.865, 19.895], [2.35, 4.893, 14.643], [4.771, 8.646, 15.052], [6.845, 7.836, 21.547], [5.074, 3.488, 19.202], [2.051, 3.142, 19.196], [10.429, 2.636, 17.192], [1.306, 0.553, 19.898], [10.247, 0.179, 17.987], [5.097, 7.79, 23.499], [5.08, 0.897, 15.943], [8.729, 1.551, 17.735], [3.343, 10.558, 21.752], [1.843, 6.052, 19.854], [3.243, 5.389, 17.772], [5.094, 6.422, 22.027], [1.556, 1.572, 18.14], [10.098, 3.574, 14.818], [10.668, 8.173, 18.456], [3.224, 9.632, 16.355], [10.202, 5.782, 17.42], [8.395, 8.725, 19.414], [2.832, 2.853, 16.66], [3.445, 4.655, 12.636], [6.848, 0.809, 17.851], [10.378, 9.305, 16.212], [8.325, 7.968, 16.535], [8.788, 0.289, 15.833], [1.103, 6.826, 14.101], [9.621, 7.695, 14.404], [5.468, 2.291, 8.826], [5.043, 7.005, 18.023], [1.484, 2.524, 15.019], [6.706, 9.719, 15.947], [1.542, 7.798, 16.012], [1.034, 2.709, 11.114], [8.959, 1.769, 14.157]]}, "notes_on_the_results": {"known_limit": "Where our DFT code holds a lanthanide's 4f shell in the core, it uses pslibrary's PAW files with an added f projector. That projector was set by agreement with VASP, so a repeat in VASP isn't wholly independent. "}, "run_times": ["melt and quench of 2 cells with the learned potential PET-MAD, 64 runs (164 atoms): 3,714 to 6,602 s each on 4 vCPUs (AMD EPYC).", "r²SCAN relaxation in our DFT code, 128 runs (164 atoms): 125 to 1,239 s each on 16 vCPUs (AMD EPYC, Intel Xeon).", "HSE06 single point in our DFT code, 4 runs (164 atoms): 522 to 854 s each on 16 vCPUs (AMD EPYC, Intel Xeon)."]}